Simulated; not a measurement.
{"formula": "Ca6Sb2PS", "space_group": "P2_1/c", "property": "relaxed structure and formation energy", "method": {"name": "r²SCAN+rVV10", "program": "dft", "known_error": "On compounds with a large volume per atom in our tests, it missed measured formation enthalpies by 0.06 eV per atom and volumes by 1.7% on average. Its competing phases and elements may have used any of our builds. Put on one zero, their energies agreed within 0.13 meV per atom in nine of ten, but about one magnetic run in fifty ended in another state."}, "notes": ["A learned potential took the relaxation's first steps, and DFT finished it. No distortion of lower symmetry was looked for, except any that an order of spins or orbitals brings, so the crystal may be unstable against one.", "The values with spin–orbit coupling rest on a further run, with no atom moved and the spins started along c. All the others leave it out.", "The hull is built from a list of measured and predicted phases of these elements, in the same method. Most of those were relaxed by a learned potential and then loosely by DFT, which in a few left the potential's cell as it was.", "The states at the Fermi level are averaged over about 0.1 eV.", "A label such as Ca1 counts that element's sites, in the structure's order.", "Our list of phases has no other structure of this formula, so none was compared."], "caution": "Some of these results are doubtful; see the notes after them.", "structure": {"cell": {"a": 7.128, "b": 8, "c": 12.55, "beta": 124.53}, "sites": [["Ca", "4e", 0.1271, 0.0448, 0.2492], ["Ca", "4e", 0.2375, 0.6943, 0.058], ["Ca", "4e", 0.3786, 0.1875, 0.0596], ["Sb", "4e", 0.285, 0.091, 0.7476], ["P", "2a", 0, 0, 0], ["S", "2d", 0.5, 0, 0.5]], "relaxed_in": "r²SCAN+rVV10", "before_relaxation": {"source": "a calculated one from the Alexandria database", "space_group": "P2_1/c", "cell": {"a": 7.193, "b": 8.016, "c": 12.662, "beta": 124.52}, "sites": [["Ca", "4e", 0.1292, 0.0439, 0.249], ["Ca", "4e", 0.2372, 0.694, 0.0573], ["Ca", "4e", 0.3756, 0.1875, 0.0583], ["Sb", "4e", 0.2835, 0.0892, 0.7479], ["P", "2a", 0, 0, 0], ["S", "2d", 0.5, 0, 0.5]]}}, "values": {"formation_energy_eV_per_atom": -1.391, "energy_above_hull_meV_per_atom": 110, "cohesive_energy_eV_per_atom": 3.94, "band_gap_eV": 0.0, "states_at_fermi_level_per_eV_per_atom": 0.21, "unenhanced_sommerfeld_coefficient_mJ_per_K2_per_mol_of_atoms": 0.51, "density_g_per_cm3": 3.08, "volume_Å3_per_atom": 29.48, "magnetic_order": "ferromagnetic", "kind_of_order_is_decided_in_this_method": false, "net_moment_μB_per_formula_unit": 1.0, "formation_energy_with_spin_orbit_eV_per_atom": -1.39, "band_gap_with_spin_orbit_eV": 0.0, "states_at_fermi_level_with_spin_orbit_per_eV_per_atom": 0.22, "dimensions_of_bonding": 3, "is_polar": false, "nearest_neighbours_Å": {"Ca–P": 2.74, "Ca–S": 2.76, "Ca–Sb": 3.13}, "neighbours": {"Ca1": "1 P at 2.74 Å, 1 S at 2.76 Å (P–Ca–S 140°) and 2 Sb at 3.13 and 3.15 Å [CaPSSb₂, with angles of 90 to 140°]", "Ca2": "1 P at 2.82 Å, 1 S at 2.83 Å (P–Ca–S 143°) and 3 Sb (1 at 3.17, 1 at 3.33 and 1 at 3.62 Å)", "Ca3": "1 P at 2.79 Å, 1 S at 2.88 Å and 3 Sb (1 at 3.16, 1 at 3.31 and 1 at 3.66 Å)", "Sb": "8 Ca at 3.13 to 3.66 Å [1 more Ca at 4.31 Å]", "P": "6 Ca (2 at 2.74, 2 at 2.79 and 2 at 2.82 Å) [PCa₆ octahedron, angles 87 to 93°]", "S": "6 Ca (2 at 2.76, 2 at 2.83 and 2 at 2.88 Å) [SCa₆ octahedron, angles 86 to 94°]"}, "shortest_distances_of_other_pairs_Å": {"Ca–Ca": 3.82}, "lowest_mixture_of_other_formulas": [{"formula": "Ca5Sb2P", "space_group": "Pnma", "share_of_atoms": 0.8, "formation_energy_eV_per_atom": -1.255, "structure_is_by_analogy": true}, {"formula": "CaS", "space_group": "Fm-3m", "share_of_atoms": 0.2, "formation_energy_eV_per_atom": -2.485, "structure_is_from": "the Materials Project"}], "energy_above_that_mixture_meV_per_atom": 110}, "notes_on_the_results": {"notes": ["A rougher run with slight opposed spins ended close enough in energy to parallel spins that those may not be the lowest, so the kind of order isn't decided.", "The formation energy is relative to fcc Ca, rhombohedral Sb, black P (measured enthalpies usually start from red P or else from white P, which lies higher) and orthorhombic S₈.", "DFT often gives a metal weak moments that the real one lacks, so this one's may not be real.", "It has no gap, as the valence and conduction bands overlap, by at least 0.25 eV.", "With spin–orbit coupling it has no gap, as the valence and conduction bands, of both spins together, overlap by at least 0.25 eV. Without it there is none, as they overlap by at least 0.25 eV. The two overlaps come from different k-points, so a change in them needn't all be the coupling's."]}, "run_times": {"relaxation_and_ground_state": ["The learned potential PET-MAD, first guess at the structure, which DFT may not use (20 atoms): 10 s on 4 vCPUs (AMD EPYC).", "r²SCAN+rVV10 single point, 13 runs (20 atoms): from 14 s (72 k-points, light settings) to 3.4 min (72 k-points, spin-polarised, light settings) on 16 vCPUs (Intel Xeon), summing to 12 min.", "r²SCAN+rVV10 relaxation, 2 runs (20 atoms, 72 k-points): 28 s (4 steps) and 90 s (spin-polarised, 6 steps) on 16 vCPUs (Intel Xeon).", "r²SCAN+rVV10 single point with band energies, 4 runs (20 atoms, 160 k-points, spin-polarised): from 88 s (bands at 5 k-points) to 1.8 min (bands at 133 k-points) on 16 vCPUs (Intel Xeon), summing to 6.3 min.", "r²SCAN+rVV10 single point with density of states (20 atoms, 36 k-points, 288-point k-mesh for the density of states, spin-polarised): 60 s on 16 vCPUs (Intel Xeon).", "r²SCAN+rVV10+SOC single point with density of states (20 atoms, 36 k-points, 288-point k-mesh for the density of states): 2.7 min on 16 vCPUs (Intel Xeon).", "r²SCAN+rVV10+SOC single point with band energies (20 atoms, 36 k-points, bands at 18 k-points): 80 s on 16 vCPUs (Intel Xeon).", "Together these used 6.8 vCPU-hours."]}}